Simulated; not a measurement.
{"formula": "Ca3LaRh2", "space_group": "C2/m", "property": "orbital make-up of the electronic states", "method": {"name": "r²SCAN, with Löwdin's projections of the states", "program": "our DFT code", "known_error": "In our tests on 61 crystals, our DFT code and VASP agreed within 0.05 eV on a centre and 1 point on a share nine times in ten, but another choice of orbitals often changes a share by 10 to 60% of itself, and typically moves a centre by 0.1 eV, or by 0.3 for an early metal's d and 0.7 for a metal's p."}, "notes": ["Our DFT code projects the states on free atoms' orbitals, made orthogonal by Löwdin's method, and our own script averages over energy, so counts and shares are approximate.", "A shell's centre is the mean energy of the middle 80% of its filled states, over all its element's atoms, and its marks are the means around their 10% and 90% points. Its count includes its share of the bonds, so a formally empty shell has one too.", "Energies are from the Fermi level, and states are counted down to −12 eV, or −17 for La 5d. A shell may have gaps between its marks, so its centre is a mean and needn't be a level. Weight in a distant band can pull a mark far out, and the centre too.", "Densities of states are of both spins, and are converged to about 5%, except beside narrow peaks and in dips. Those at the Fermi level are averaged over about 0.1 eV, so beside a steep edge they take in its tail.", "The rest of the states lies in shells that aren't named, such as most elements' outer s, or in no orbital, as between the atoms. Most metals' empty p shells aren't projected on, so their neighbours' counts and shares take in part of that weight.", "The empty d shell of Ca is projected on for the shares, and not for the counts.", "The d shells of Ca and La are wide enough to take in part of the neighbours' states, so their weight in the filled states and at the Fermi level can be too high.", "The f shell of La is empty in the free atom, so its count is mixed in from other states, and its weight in the filled states and at the Fermi level depends much on the projection."], "structure": {"cell": {"a": 17.173, "b": 4.189, "c": 9.719, "beta": 112.87}, "sites": [["Ca", "4i", 0.0355, 0, 0.1914], ["Ca", "4i", 0.3215, 0, 0.6072], ["Ca", "4i", 0.3366, 0, 0.9945], ["La", "4i", 0.1194, 0, 0.6488], ["Rh", "4i", 0.2396, 0, 0.2504], ["Rh", "4i", 0.4914, 0, 0.3546]], "relaxed_in": "r²SCAN", "starting_structure": "a calculated one from the Alexandria database"}, "values": {"filled_shells": {"La 5d": {"electrons_per_atom": 2.3, "centre_eV": -2.07, "lower_mark_eV": -3.0, "upper_mark_eV": -0.4}, "La 4f": {"electrons_per_atom": 0.2, "centre_eV": -1.71, "lower_mark_eV": -2.7, "upper_mark_eV": -0.5}, "Rh 4d": {"electrons_per_atom": 8.7, "centre_eV": -1.99, "lower_mark_eV": -2.8, "upper_mark_eV": -1.3}}, "states_at_the_fermi_level_per_eV_per_atom": 0.55, "mean_states_per_eV_per_atom_in_ranges_from_the_fermi_level": {"−1.5 to 0 eV": 0.67, "−0.3 to 0 eV": 0.53, "0 to 0.3 eV": 0.64, "0 to 1.5 eV": 0.85}, "shares_at_the_fermi_level_percent": {"Ca 3d": 34, "La 5d": 18, "Rh 4d": 16, "La 4f": 2, "the rest": 31}, "states_at_the_fermi_level_per_eV_per_atom_of_its_element": {"Ca 3d": 0.38, "La 5d": 0.6, "La 4f": 0.055, "Rh 4d": 0.26}}, "ground_state": {"method": "r²SCAN", "program": "our DFT code", "energy_above_hull_meV_per_atom": 87, "magnetic_order": "none"}, "notes_on_the_results": {"notes": ["Within 1.5 eV of the Fermi level the density of states, per eV and atom and averaged over about 0.1 eV, is highest (2.35) at the lower end of that range. Within 1.5 eV of the Fermi level it is lowest (0.41) at −0.85 eV."]}, "run_times": {"this_property": ["Our DFT code, r²SCAN single point with density of states, 2 runs (12 atoms, 324 k-points, 2,048-point k-mesh for the density of states): 59 to 98 s each on 16 vCPUs.", "Of these, the runs added for the analysis of the shells (methods run: r²SCAN) used 26 vCPU-minutes.", "Of these, the runs added for the analysis of the Fermi level (methods run: r²SCAN) used 16 vCPU-minutes.", "A calculation may also rest on runs that weren't added for it."]}}